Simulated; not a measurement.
{"formula": "Ca3BiRu4O14", "space_group": "R-3m", "property": "electric field gradients and quadrupole couplings", "method": {"name": "r²SCAN", "program": "dft", "known_error": "In our tests on 74 crystals, none a known magnet or with a U, 83 quadrupole couplings lay typically 10% from the measured ones, but small ones can be far off, and in four salts with nearly degenerate d orbitals Fe's Mössbauer splittings were mostly 1.6 to 3 times too large."}, "notes": ["The gradients are for atoms at rest. Vzz is the tensor's principal value of largest size. A coupling is the size of eQVzz/h, for the isotope's tabulated quadrupole moment Q (Stone, IAEA, INDC(NDS)-0833, 2021, and for Bi arXiv:2503.19488). A site's number counts its element's sites in the structure's order. The gradients are calculated with harder PAW data than usual, which can change the gradients at elements other than Bi by about a tenth.", "Spin–orbit coupling is left out, which can move the gradients at and beside Bi. In our tests it moved some heavy elements' by next to nothing, and Bi's in Bi₂Se₃ by over half.", "The remaining notes are on the crystal's structure and ground state.", "With spin–orbit coupling a gap in r²SCAN is usually too narrow, so it needn't be nearer the real one than the gap without.", "The magnetic orders were compared without spin–orbit coupling, which is strong on Ru, and can change which is lowest.", "r²SCAN can choose the wrong magnetic order, or give one to a crystal that really has none."], "caution": "The crystal's structure or ground state is in some doubt; see the notes after the results.", "values": {"sites": {"Ca": {"Vzz_1e21_V_per_m2": -7.32, "asymmetry": 0.09, "isotope": "43Ca", "quadrupole_coupling_size_MHz": 7.22, "highest_NQR_line_MHz": 1.55}, "Bi": {"Vzz_1e21_V_per_m2": -46.4, "asymmetry": 0.05, "Vzz_axis": "along c (towards a neighbouring O)", "isotope": "209Bi", "quadrupole_coupling_size_MHz": 473, "highest_NQR_line_MHz": 78.9}, "Ru1": {"Vzz_1e21_V_per_m2": 2.86, "asymmetry": 0.21, "isotope": "101Ru", "quadrupole_coupling_size_MHz": 31.8, "highest_NQR_line_MHz": 9.44}, "Ru2": {"Vzz_1e21_V_per_m2": 10.9, "asymmetry": 0.09, "isotope": "101Ru", "quadrupole_coupling_size_MHz": 121, "highest_NQR_line_MHz": 36.3}, "O1": {"Vzz_1e21_V_per_m2": 6.97, "asymmetry": 0.08, "isotope": "17O", "quadrupole_coupling_size_MHz": 4.31, "highest_NQR_line_MHz": 1.29}, "O2": {"Vzz_1e21_V_per_m2": 8.26, "asymmetry": 0.6, "isotope": "17O", "quadrupole_coupling_size_MHz": 5.11, "highest_NQR_line_MHz": 1.45}, "O3": {"Vzz_1e21_V_per_m2": -6.69, "asymmetry": 0.63, "isotope": "17O", "quadrupole_coupling_size_MHz": 4.14, "highest_NQR_line_MHz": 1.16}}}, "structure": {"cell": {"a": 7.201, "c": 17.653}, "sites": [["Ca", "9d", 0.5, 0, 0.5], ["Bi", "3a", 0, 0, 0], ["Ru", "3b", 0, 0, 0.5], ["Ru", "9e", 0.5, 0, 0], ["O", "6c", 0, 0, 0.1225], ["O", "18h", 0.1314, 0.8686, 0.4403], ["O", "18h", 0.1372, 0.8628, 0.6888]], "relaxed_in": "r²SCAN", "starting_structure": "a guess, made by putting other elements into another crystal's structure, and relaxing or resizing it with learned potentials"}, "ground_state": {"method": "r²SCAN", "program": "dft", "energy_above_hull_meV_per_atom": 0, "magnetic_order": "antiferromagnetic"}, "notes_on_the_results": {"notes": ["By Löwdin's projections, Bi's p orbital along the axis of Vzz holds 0.55 electrons, and the two across it 0.54 each on average. These counts move charge from anions to cations, so they compare only between sites with like neighbours, and to about 0.03 electron. In our tests an imbalance of under 0.2 electron followed the gradient poorly.", "The gradients are those of the magnetic state, whose order, uneven filling of the orbitals or slight distortion can give a site a gradient or an asymmetry that the structure's symmetry forbids. Where it makes a site's atoms differ, the largest is given. Vzz runs from +10.5 to +10.9 at Ru2, from +6.82 to +8.26 at O2 and from −6.69 to −5.11 at O3. An NQR line leaves out the hyperfine field of that order, which would split it.", "The remaining notes are on the crystal's structure and ground state.", "In its magnetic order, a distortion shifts atoms by up to 0.05 Å, which is averaged out in the structure that is given.", "Without a U, the gap in r²SCAN of a compound with moments on an open d shell can be several times too narrow."]}, "run_times": {"this_property": ["r²SCAN single point with electric field gradients (44 atoms, 72 k-points, spin-polarised, 800 eV cutoff): 2.9 min on 16 vCPUs (Intel Xeon).", "r²SCAN single point (44 atoms, 72 k-points, spin-polarised): 2.9 min on 16 vCPUs (AMD EPYC).", "Together these used 93 vCPU-minutes."]}}